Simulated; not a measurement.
{"formula": "Cu2UO2(PO4)2", "space_group": "C2/m", "property": "phonon spectrum", "method": {"name": "harmonic phonons by finite displacements in r²SCAN", "program": "Our DFT code for the forces and phonopy 4.13 for the interpolation, with our own scripts for the force constants and sums", "known_error": "In our tests of r²SCAN, 11 of 136 crystals with a measured structure had an imaginary mode, and in 7 crystals whose lowest mode was at 20i to 73i cm⁻¹, VASP's lay within 9 cm⁻¹ of it."}, "notes": ["The force constants are from frozen waves at 6 distinct wavevectors, on a superlattice that is at least 10 Å across.", "The LO–TO splitting is from Born charges and ε∞ found by perturbation theory in our DFT code with PBEsol+U, on the crystal as relaxed in PBEsol+U, with a U of 7 eV on Cu, so the longitudinal modes and the highest frequency are less sure than the rest.", "The optical frequencies at Γ are without the shift of the longitudinal modes.", "The zone's boundary is listed only where a wave doubles the cell.", "The dispersion's lines are in the reciprocal axes of the conventional cell, and run from Γ up to the wave that doubles the primitive cell. A point with * is interpolated, which is least sure for the lowest branches, and can make a real mode imaginary. At ζ = 0 the longitudinal modes have their shift for that direction.", "A negative frequency is an imaginary one.", "Wavevectors q are in the reciprocal axes of the conventional cell.", "The vibrations are calculated without spin–orbit coupling, which can shift them with such heavy atoms.", "The remaining notes are on the crystal's structure and ground state.", "r²SCAN can choose the wrong magnetic order, or give one to a crystal that really has none."], "caution": "Some of these results are doubtful; see the notes after them.", "values": {"has_imaginary_modes": true, "most_imaginary_frequency_cm-1": -21, "most_imaginary_at": "q = (0, 0, 1/2)", "highest_frequency_cm-1": 1223, "optical_frequencies_at_gamma_cm-1": [62, 74, 86, 110, 118, 122, 142, 159, 164, 178, 186, 218, 241, 249, 252, 261, 270, 279, 305, 318, 340, 367, 373, 382, 455, 524, 529, 536, 561, 567, 633, 643, 770, 846, 910, 923, 976, 991, 1044, 1072, 1085, 1127], "highest_longitudinal_frequency_at_gamma_cm-1": 1195, "frequencies_at_zone_boundary_cm-1": {"q = (0, 0, 1/2)": [-21, 54, 60, 79, 89, 94, 123, 145, 146, 156, 165, 180, 203, 215, 221, 236, 251, 261, 262, 280, 302, 308, 316, 353, 356, 356, 364, 516, 527, 532, 551, 561, 563, 601, 647, 779, 851, 938, 947, 970, 1041, 1068, 1073, 1082, 1103], "q = (1, 0, 0)": [15, 52, 59, 60, 86, 95, 100, 111, 133, 148, 158, 163, 163, 195, 231, 233, 237, 255, 255, 287, 301, 319, 322, 347, 360, 367, 392, 456, 519, 529, 546, 557, 573, 630, 646, 777, 864, 910, 924, 990, 993, 1070, 1087, 1123, 1141], "q = (1, 0, 1/2)": [26, 44, 73, 84, 97, 110, 115, 122, 150, 154, 175, 175, 202, 208, 230, 240, 248, 249, 256, 295, 306, 309, 322, 337, 357, 364, 364, 527, 528, 532, 540, 558, 567, 600, 648, 772, 856, 942, 945, 963, 1048, 1060, 1071, 1085, 1116], "q = (1/2, 1/2, 1/2)": [52, 58, 65, 94, 100, 122, 124, 143, 145, 164, 186, 190, 204, 207, 225, 226, 237, 255, 274, 280, 287, 323, 324, 339, 354, 357, 359, 521, 524, 537, 543, 562, 570, 627, 627, 768, 853, 936, 940, 998, 1001, 1040, 1041, 1092, 1186], "q = (1/2, 1/2, 0)": [58, 62, 76, 85, 86, 93, 98, 125, 136, 148, 156, 169, 195, 200, 218, 222, 234, 249, 265, 272, 282, 300, 303, 371, 375, 376, 388, 492, 495, 526, 533, 554, 568, 646, 646, 776, 851, 917, 917, 979, 986, 1056, 1057, 1091, 1221]}, "dispersion_cm-1": {"(ζ, 0, 0)": {"ζ = 0": [0, 0, 0, 62, 74, 86, 110, 123, 129, 142, 159, 164, 180, 186, 241, 249, 251, 252, 261, 279, 279, 317, 325, 340, 367, 373, 383, 455, 524, 529, 541, 564, 567, 633, 643, 770, 875, 910, 924, 991, 991, 1072, 1085, 1127, 1134], "ζ = 1/2*": [29, 30, 52, 56, 71, 91, 108, 117, 128, 147, 158, 165, 173, 190, 236, 241, 242, 254, 257, 284, 292, 318, 324, 343, 363, 370, 388, 455, 521, 529, 543, 560, 570, 631, 645, 773, 869, 910, 924, 990, 992, 1071, 1086, 1124, 1138], "ζ = 1": [15, 52, 59, 60, 86, 95, 100, 111, 133, 148, 158, 163, 163, 195, 231, 233, 237, 255, 255, 287, 301, 319, 322, 347, 360, 367, 392, 456, 519, 529, 546, 557, 573, 630, 646, 777, 864, 910, 924, 990, 993, 1070, 1087, 1123, 1141]}, "(0, ζ, 0)": {"ζ = 0": [0, 0, 0, 63, 74, 86, 110, 118, 123, 142, 163, 164, 178, 189, 218, 241, 252, 261, 261, 270, 279, 305, 318, 340, 367, 382, 421, 455, 524, 531, 536, 561, 567, 643, 644, 770, 846, 910, 923, 976, 991, 1044, 1072, 1127, 1195], "ζ = 1/2*": [50, 67, 74, 85, 89, 93, 99, 124, 137, 145, 163, 174, 184, 200, 219, 223, 233, 250, 266, 274, 280, 298, 305, 368, 376, 376, 390, 491, 496, 526, 534, 553, 569, 646, 646, 777, 849, 917, 918, 979, 986, 1056, 1057, 1091, 1221], "ζ = 1": [15, 52, 59, 60, 86, 95, 100, 111, 133, 148, 158, 163, 163, 195, 231, 233, 237, 255, 255, 287, 301, 319, 322, 347, 360, 367, 392, 456, 519, 529, 546, 557, 573, 630, 646, 777, 864, 910, 924, 990, 993, 1070, 1087, 1123, 1141]}, "(0, 0, ζ)": {"ζ = 0": [0, 0, 0, 62, 76, 86, 110, 122, 123, 142, 159, 164, 180, 186, 219, 241, 249, 252, 261, 270, 279, 308, 340, 346, 367, 373, 382, 455, 524, 529, 537, 567, 568, 633, 643, 770, 861, 910, 974, 991, 1038, 1044, 1072, 1085, 1127], "ζ = 1/4*": [31, 38, 48, 58, 88, 107, 123, 126, 148, 155, 165, 171, 179, 202, 219, 238, 246, 256, 257, 276, 287, 320, 329, 336, 359, 362, 377, 491, 517, 531, 547, 560, 569, 620, 645, 774, 857, 921, 966, 976, 1042, 1055, 1073, 1083, 1117], "ζ = 1/2": [-21, 54, 60, 79, 89, 94, 123, 145, 146, 156, 165, 180, 203, 215, 221, 236, 251, 261, 262, 280, 302, 308, 316, 353, 356, 356, 364, 516, 527, 532, 551, 561, 563, 601, 647, 779, 851, 938, 947, 970, 1041, 1068, 1073, 1082, 1103]}}, "density_of_states": {"bin_width_cm-1": 100, "percent_of_modes": [12, 18, 18, 13, 1, 12, 4, 2, 2, 8, 8, 2, 0], "percent_imaginary": "<0.1"}, "mean_frequency_cm-1": null, "zero_point_energy_meV_per_atom": null, "vibrational_entropy_J_per_K_mol_atoms": null, "isochoric_heat_capacity_J_per_K_mol_atoms": null}, "structure": {"cell": {"a": 14.124, "b": 5.775, "c": 5.036, "beta": 107.42}, "sites": [["Cu", "4e", 0.25, 0.25, 0], ["U", "2c", 0, 0, 0.5], ["P", "4i", 0.3502, 0, 0.5822], ["O", "4i", 0.0928, 0, 0.8365], ["O", "4i", 0.2796, 0, 0.276], ["O", "4i", 0.284, 0, 0.7806], ["O", "8j", 0.0878, 0.2815, 0.3671]], "relaxed_in": "r²SCAN", "starting_structure": "a calculated one from the Materials Project"}, "ground_state": {"method": "r²SCAN", "program": "our DFT code", "energy_above_hull_meV_per_atom": 0, "magnetic_order": "antiferromagnetic"}, "notes_on_the_results": {"notes": ["There are imaginary modes at 1 of the 6 wavevectors that were calculated. The lowest calculated mode is 21i cm⁻¹ at q = (0, 0, 1/2). It has 68% of its kinetic energy on Cu and 31% on O. Cu moves furthest. So the crystal would probably distort at 0 K, unless zero-point motion prevents it. Heat can make such a structure stable, which harmonic phonons can't show.", "The sums over the modes don't count as values, since they need every mode to be real. With every imaginary mode taken as a real one of the same size, the sums over the zone give a mean frequency of 443 cm⁻¹, a zero-point energy of 82.3 meV per atom, and at 298 K an entropy of 19.6 and a heat capacity of 17.2 J/(K·mol of atoms). The lowest gap in the spectrum runs from 421 to 455 cm⁻¹.", "The forces are those of its calculated antiferromagnetic order at 0 K.", "The remaining notes are on the crystal's structure and ground state.", "Without a U, the gap in r²SCAN of a compound with moments on an open d shell can be several times too narrow."]}, "run_times": {"this_property": ["Our DFT code, r²SCAN single point, 125 runs (spin-polarised): from 54 s (30 atoms, 64 k-points) to 7.3 min (60 atoms, 32 k-points) on 16 vCPUs, summing to 7.4 h.", "Our DFT code, PBEsol+U single point, 2 runs (30 atoms, 30 k-points, spin-polarised): 45 to 57 s each on 4 vCPUs (AMD EPYC).", "Our DFT code, PBEsol+U single point (30 atoms, 120 k-points, spin-polarised): 50 s on 16 vCPUs (AMD EPYC).", "Our DFT code, PBEsol+U search for the lowest filling of the orbitals (30 atoms, 9 k-points, spin-polarised, light settings): 13 s on 4 vCPUs (AMD EPYC).", "Our DFT code, PBEsol+U relaxation (30 atoms, 30 k-points, spin-polarised, 10 steps): 2.1 min on 16 vCPUs (AMD EPYC).", "Our DFT code, PBEsol+U single point with band energies, 3 runs (30 atoms, 120 k-points, spin-polarised): from 42 s (bands at 15 k-points) to 65 s (bands at 80 k-points) on 16 vCPUs (AMD EPYC), summing to 2.5 min.", "Our DFT code, PBEsol+U DFPT permittivity and Born charges with their ground state (30 atoms, 36 k-points, 48-point k-mesh for the field's response in a reduced basis, spin-polarised): 6.3 min on 16 vCPUs (AMD EPYC).", "phonopy, phonon spectrum and thermal properties from given force constants (15 atoms): 6 s on 4 vCPUs (AMD EPYC).", "phonopy, phonon density of states from given force constants (15 atoms): 3 s on 4 vCPUs (AMD EPYC).", "phonopy, phonon dispersion from given force constants (15 atoms): 1 s on 4 vCPUs (AMD EPYC).", "Together these used 121 vCPU-hours."]}}